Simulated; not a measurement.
{"formula": "ZrRh2Cu", "space_group": "Fm-3m", "property": "optical response and colour of a metal", "method": {"name": "r²SCAN", "program": "dft", "known_error": "In our tests on 21 metals, its reflectance near 633 nm missed the measured one by 4 percentage points in the median, but by 19 to 28 in copper, TiN and AuAl₂, and in an earlier test by 38 in VN."}, "notes": ["The spectrum is that of independent particles, without local fields or spin–orbit coupling. The free electrons' damping isn't calculated, but taken as 0.1 eV. The transitions between bands are smeared by 0.1 eV, and their lifetimes, which would smooth peaks and dips, are left out.", "A reflectance is a flat surface's at normal incidence, and the colour is that of its mirror reflection in daylight. They and ε are means over polarisations. The film is free-standing and has that mean ε, and the sunlight is AM1.5G. The sphere is far smaller than the wavelength, and a value for a range is a mean over photon energy. The dip is the lowest clear local minimum from 390 to 750 nm, and its place is only rough.", "r²SCAN puts the filled d bands of Cu too high, so any transitions from them begin too low, in a true metal by some tenths of an eV.", "The lowest plasmon is taken as the first energy at which ε₁ rises through zero with an ε₂ under 2, or under 5 if that zero is sharp. The strongest peak of energy loss can lie far higher. Over 8 eV ε₁ often grazes zero, so the plasmon can be many eV wide, and another zero could have counted. Its energy hasn't been tested against measurement."], "values": {"unscreened_plasma_energy_of_free_electrons_eV": 4.35, "lowest_plasmon_eV": 13.1, "interband_onset_eV": null, "reflectance_percent": {"450 nm": 51, "550 nm": 59, "633 nm": 48, "650 nm": 50}, "permittivity_at_633_nm": {"ε1": 3.6, "ε2": 17}, "dip_in_reflectance": {"wavelength_nm": 620, "reflectance_percent": 47}, "interband_ε2": {"0.5 eV": 36, "0.75 eV": 63, "1 eV": 42, "1.25 eV": 40, "1.5 eV": 36, "2 eV": 17, "3 eV": 20, "5 eV": 12}, "colour_CIELAB": {"L*": 79, "a*": -8, "b*": 3, "C*": 9}, "sunlight_absorbed_by_an_opaque_piece_percent": 40, "daylight_through_a_10_nm_film_percent": 18, "absorption_of_a_small_sphere_in_water_um2_per_um3": {"400 to 700 nm": 12, "700 to 1350 nm": 4.1}, "mean_interband_ε2_from_800_to_2500_nm": 46}, "structure": {"cell": {"a": 6.217}, "sites": [["Zr", "4a", 0, 0, 0], ["Rh", "8c", 0.25, 0.25, 0.25], ["Cu", "4b", 0.5, 0.5, 0.5]], "relaxed_in": "r²SCAN", "starting_structure": "a calculated one from the Alexandria database"}, "ground_state": {"method": "r²SCAN", "program": "dft", "energy_above_hull_meV_per_atom": 75, "magnetic_order": "none"}, "notes_on_the_results": {"notes": ["The mean ε₁ first rises through zero at 0.48 eV, but with an ε₂ of 49 that is too damped to count as a plasmon. The lowest zero that is sharp, or has little loss, is the plasmon at 13.10 eV.", "Up to 8 eV, the mean ε₂ of the transitions between bands has local peaks of 64 at 0.7 eV, 30 at 2.2 eV and 19 at 4.2 eV. It is already over 1 at 0.3 eV, the lowest energy that is looked at, so no onset is given. A clear window, in which it stays under 1 just above the plasmon, is looked for only where the plasmon lies under 5 eV.", "Between 0.5 and 5 eV, a small sphere of it in water absorbs with its most prominent peak at 3.92 eV, where its cross-section for each volume is 36 μm² per μm³ and ε is −0.59 + 11i. The sphere's plasmon needs ε₁ near −3.5 and a small ε₂.", "The remaining notes are on the crystal's structure and ground state.", "The crystal lies 75 meV per atom above another structure of this formula, one from Alexandria in space group P4/mmm."]}, "run_times": {"this_property": ["r²SCAN single point with independent-particle optics (4 atoms, 1,024 k-points, 68 bands, k·p interpolation between the k-points): 35 s on 4 vCPUs (Intel Xeon)."]}}